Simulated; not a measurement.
{"material": "amorphous SiO₂/largely crystalline HfO₂ with an oxide layer of 75% Mg and 25% Ca", "family": "dipole layers between amorphous silica and largely crystalline hafnia", "design": {"dopant": "Mg", "codopant": "Ca", "share": 25}, "added_cations_1e14_per_cm2": {"Ca": 1.81, "Mg": 5.44}, "method": "Learned potentials made this structure. NEP89 quenched the two films, and PET-MAD relaxed them, and then, with every mass set to 25 u, melted the middle of the stack at 5000 K, held it at 3200 K for 4.5 ps, cooled it to 1400 K in 9 ps and then to 100 K, and relaxed it. r²SCAN at 500 eV (PAW, Γ point, dipole correction) then relaxed it for up to 12 steps, towards 0.12 eV/Å. Atoms tagged 0 stayed where the potentials put them, and those tagged 2 moved as one body. The undoped stacks' and crystalline oxides' values were calculated beforehand in the DFT code, with the same PAW files. A threshold shift is the vacuum step of a blank, which is the same stack with a layer of HfO₂, less this stack's.", "check_against_measurements": "This method missed its check: for six elements, differences between mean shifts were 0.32 V off, where 0.25 was allowed and predicting no change gives 0.44. That supports a large change's direction, and not its size. The other quantities are unchecked. No measured shift was compared for Ca.", "limits": "There is no silicon channel, gate metal or fixed charge, and the layer was put at the interface by hand. The potentials have no explicit long-range electrostatics. PET-MAD's energies favour large dipoles more than r²SCAN's do, so it probably exaggerates differences between layers. The slab's free faces can set its gap. The melt's height is fixed by an assumed volume for each oxide, which the added thickness mostly repeats.", "note": "This is one small glass. Its step scatters from glass to glass by 0.6 to 1.2 V, depending on the layer, so only the mean of many is a prediction. A state's shares are as the DFT code divides it among the atoms, and another division would give other shares.", "zero_of_the_shifts": "The blank only adds HfO₂ to HfO₂, which should shift nothing, yet its vacuum step lies 0.26 ± 0.05 V from that of the stack with no layer, for an unknown cause. So the zero of these shifts is unsure by about that much, and those from the blank were mostly more negative than the measured ones.", "threshold_shift_of_all_cells_V": {"mean": -0.391, "standard_error": 0.074, "cells": 128, "mean_from_the_stack_with_no_layer": -0.126}, "r2SCAN": {"vacuum_step_hafnia_less_silica_eV": -1.353, "slab_gap_eV": 3.687, "highest_filled_state_shares": {"O": 0.95, "Si": 0.03, "Hf": 0.0, "Mg": 0.02, "Ca": 0.0}, "lowest_empty_state_shares": {"O": 0.5, "Si": 0.04, "Hf": 0.38, "Mg": 0.07, "Ca": 0.02}, "threshold_shift_V": 0.207, "largest_force_left_eV_per_angstrom": 0.092, "dopants": {"Ca": {"effective_coordination_number": 5.62, "oxygen_bond_angstrom": 2.434, "share_of_its_oxygens_on_Si": 0.31, "share_of_its_oxygens_on_Hf": 0.85}, "Mg": {"effective_coordination_number": 4.09, "oxygen_bond_angstrom": 2.042, "share_of_its_oxygens_on_Si": 0.76, "share_of_its_oxygens_on_Hf": 0.52}}, "Si_O_Si_bridges": 38, "oxygens_on_one_Si": 20, "O_O_bonds": 0}, "structure_from_the_learned_potentials": {"cell_angstrom": [10.5, 10.5, 28.0], "elements": "O O O O O O O O O Si O O Si Si O Si Si Si O O O O O O O Si O O O O O Si O O O O O O O O O O Si Si Si O Si O O O Si O O O Si Si O O Si Si Si O Si O Si Si O O Si O Si Si O Hf O O Hf Hf Hf O O Hf Hf O O O O Hf O O O O Hf Hf Hf Hf Hf O O O O Hf Hf O O O Hf O Hf O O O Hf Hf O O Hf O O Hf O Hf O O O Hf Hf O O O O O O Hf O O O O O O O O O O O Mg O Ca O Mg O O Ca Mg Mg O Mg O Mg O", "tags": "0110111011010100010100100010011100100001110011011111110100010000010011112111221212211112112211111122211222221222112122222212122111112212221211111111111111111111", "positions_angstrom": [[2.528, 2.356, 7.717], [2.86, 8.712, 10.425], [7.826, 0.439, 9.83], [9.384, 2.866, 5.444], [4.12, 3.28, 14.744], [0.488, 4.861, 12.316], [6.588, 8.755, 13.24], [5.701, 1.542, 8.102], [3.063, 1.047, 14.901], [2.901, 7.32, 9.684], [9.777, 0.232, 5.713], [2.552, 6.035, 10.52], [1.121, 2.605, 8.491], [10.497, 3.493, 13.025], [4.651, 5.591, 5.174], [5.046, 5.304, 8.328], [5.757, 1.38, 6.489], [9.135, 9.883, 9.715], [10.267, 6.33, 7.529], [10.209, 2.19, 11.991], [6.161, 8.542, 7.831], [0.676, 4.146, 8.334], [2.046, 0.875, 12.076], [8.3, 8.687, 6.162], [2.06, 7.514, 8.315], [2.782, 2.344, 6.098], [3.967, 3.49, 11.82], [6.246, 7.569, 5.388], [6.214, 5.723, 7.296], [7.113, 7.032, 9.473], [10.346, 0.066, 10.569], [8.442, 6.85, 10.321], [2.756, 3.814, 5.41], [6.211, 10.37, 6.015], [5.665, 1.775, 10.606], [10.495, 1.789, 7.649], [9.468, 9.701, 8.168], [2.093, 6.323, 6.005], [4.251, 1.66, 5.876], [1.839, 9.413, 14.035], [1.324, 2.193, 9.999], [5.509, 7.744, 11.087], [6.706, 8.83, 6.334], [8.045, 3.649, 6.03], [2.209, 10.23, 15.371], [5.535, 9.756, 9.762], [3.29, 5.213, 5.993], [8.401, 6.408, 11.88], [1.198, 3.165, 14.059], [4.545, 6.908, 8.984], [3.654, 2.262, 15.913], [5.352, 4.308, 9.576], [9.073, 8.382, 10.363], [7.797, 0.658, 13.554], [1.117, 7.121, 7.043], [6.168, 0.699, 9.481], [1.428, 1.684, 5.449], [7.371, 4.934, 5.202], [9.78, 4.975, 8.296], [0.776, 1.239, 11.168], [6.162, 5.963, 5.691], [6.855, 2.518, 6.054], [9.676, 9.382, 6.597], [8.59, 4.231, 7.47], [10.389, 1.69, 6.017], [5.813, 8.09, 9.437], [3.717, 4.89, 7.523], [0.492, 8.458, 6.352], [5.435, 7.771, 12.663], [9.252, 5.566, 9.7], [5.354, 3.363, 10.958], [7.521, 9.683, 14.201], [3.49, 9.073, 22.826], [2.649, 7.498, 14.625], [0.084, 5.394, 19.221], [5.138, 5.61, 17.051], [1.741, 2.672, 22.396], [1.741, 7.921, 22.393], [7.495, 5.067, 13.271], [6.992, 6.632, 22.762], [3.25, 0.218, 19.019], [3.49, 5.257, 21.295], [5.241, 7.92, 22.394], [2.991, 9.016, 16.228], [8.791, 8.855, 14.815], [4.563, 2.778, 18.722], [8.699, 6.144, 14.413], [10.494, 0.007, 21.295], [6.61, 10.046, 15.528], [4.618, 7.288, 15.348], [10.488, 3.823, 22.819], [5.24, 9.387, 21.006], [1.527, 9.606, 18.197], [5.068, 0.854, 18.571], [5.225, 4.577, 18.738], [9.572, 7.196, 15.862], [4.854, 5.257, 14.975], [10.068, 5.249, 16.64], [10.492, 6.633, 22.762], [3.492, 1.383, 22.768], [1.741, 4.136, 21.004], [7.4, 9.376, 17.221], [4.306, 7.633, 17.273], [8.743, 9.391, 21.002], [1.743, 1.41, 20.814], [8.744, 6.662, 20.808], [8.741, 2.67, 22.389], [10.492, 9.074, 22.82], [8.944, 1.377, 18.62], [6.988, 3.821, 22.815], [5.238, 1.408, 20.808], [6.992, 1.381, 22.759], [9.036, 4.492, 18.202], [1.613, 6.45, 18.463], [5.241, 6.659, 20.81], [10.234, 2.911, 18.622], [5.239, 2.671, 22.389], [8.74, 4.14, 21.001], [8.746, 1.411, 20.806], [10.49, 5.256, 21.294], [1.743, 6.658, 20.81], [6.991, 0.005, 21.293], [0.056, 0.073, 19.153], [3.491, 3.824, 22.822], [1.222, 0.203, 16.55], [6.99, 5.256, 21.294], [3.491, 0.006, 21.299], [6.569, 4.236, 14.84], [7.888, 2.867, 17.621], [8.099, 7.561, 17.192], [3.339, 5.243, 19.155], [5.436, 9.152, 17.831], [1.744, 9.385, 21.002], [8.742, 7.923, 22.39], [7.039, 0.285, 19.014], [3.491, 6.631, 22.766], [10.491, 1.382, 22.766], [5.238, 4.138, 20.999], [2.454, 6.216, 16.598], [6.991, 9.072, 22.819], [7.138, 5.015, 19.137], [6.733, 3.649, 11.844], [0.694, 7.003, 14.508], [8.923, 3.531, 13.489], [4.919, 1.502, 16.626], [8.074, 2.042, 12.24], [2.872, 8.028, 18.677], [7.213, 1.978, 15.588], [3.026, 5.581, 13.963], [2.948, 2.314, 13.232], [0.478, 7.953, 17.595], [5.737, 6.215, 13.258], [2.012, 2.769, 18.949], [2.746, 9.514, 12.113], [1.53, 4.539, 15.607], [8.744, 0.316, 16.996], [2.562, 5.02, 12.055], [3.902, 8.207, 13.075], [10.073, 6.478, 12.98], [2.513, 3.045, 16.738]]}, "structure_after_r2SCAN": {"cell_angstrom": [10.5, 10.5, 28.0], "elements": "O O O O O O O O O Si O O Si Si O Si Si Si O O O O O O O Si O O O O O Si O O O O O O O O O O Si Si Si O Si O O O Si O O O Si Si O O Si Si Si O Si O Si Si O O Si O Si Si O Hf O O Hf Hf Hf O O Hf Hf O O O O Hf O O O O Hf Hf Hf Hf Hf O O O O Hf Hf O O O Hf O Hf O O O Hf Hf O O Hf O O Hf O Hf O O O Hf Hf O O O O O O Hf O O O O O O O O O O O Mg O Ca O Mg O O Ca Mg Mg O Mg O Mg O", "tags": "0110111011010100010100100010011100100001110011011111110100010000010011112111221212211112112211111122211222221222112122222212122111112212221211111111111111111111", "positions_angstrom": [[2.528, 2.356, 7.717], [2.865, 8.728, 10.391], [7.809, 0.426, 9.816], [9.384, 2.866, 5.444], [4.08, 3.257, 14.68], [0.424, 4.865, 12.261], [6.529, 8.769, 13.148], [5.701, 1.542, 8.102], [2.98, 1.039, 14.845], [2.905, 7.322, 9.672], [9.777, 0.232, 5.713], [2.558, 6.049, 10.52], [1.121, 2.605, 8.491], [10.439, 3.496, 12.969], [4.651, 5.591, 5.174], [5.046, 5.304, 8.328], [5.757, 1.38, 6.489], [9.113, 9.871, 9.708], [10.267, 6.33, 7.529], [10.156, 2.189, 11.946], [6.161, 8.542, 7.831], [0.676, 4.146, 8.334], [2.008, 0.874, 12.055], [8.3, 8.687, 6.162], [2.06, 7.514, 8.315], [2.782, 2.344, 6.098], [3.93, 3.478, 11.78], [6.246, 7.569, 5.388], [6.214, 5.723, 7.296], [7.091, 7.018, 9.446], [10.325, 0.044, 10.568], [8.411, 6.84, 10.298], [2.756, 3.814, 5.41], [6.211, 10.37, 6.015], [5.637, 1.76, 10.595], [10.495, 1.789, 7.649], [9.468, 9.701, 8.168], [2.093, 6.323, 6.005], [4.251, 1.66, 5.876], [1.761, 9.416, 13.96], [1.3, 2.188, 9.998], [5.464, 7.692, 11.048], [6.706, 8.83, 6.334], [8.045, 3.649, 6.03], [2.094, 10.238, 15.302], [5.529, 9.739, 9.764], [3.29, 5.213, 5.993], [8.333, 6.395, 11.851], [1.151, 3.166, 13.986], [4.53, 6.905, 8.953], [3.575, 2.257, 15.847], [5.346, 4.303, 9.568], [9.046, 8.37, 10.356], [7.716, 0.676, 13.503], [1.117, 7.121, 7.043], [6.15, 0.687, 9.475], [1.428, 1.684, 5.449], [7.371, 4.934, 5.202], [9.78, 4.975, 8.296], [0.737, 1.232, 11.152], [6.162, 5.963, 5.691], [6.855, 2.518, 6.054], [9.676, 9.382, 6.597], [8.59, 4.231, 7.47], [10.389, 1.69, 6.017], [5.794, 8.078, 9.419], [3.717, 4.89, 7.523], [0.492, 8.458, 6.352], [5.379, 7.762, 12.619], [9.245, 5.562, 9.696], [5.324, 3.349, 10.935], [7.437, 9.697, 14.128], [3.338, 9.101, 22.735], [2.572, 7.514, 14.567], [-0.064, 5.42, 19.144], [5.011, 5.589, 16.988], [1.589, 2.7, 22.305], [1.59, 7.949, 22.302], [7.436, 5.065, 13.252], [6.841, 6.66, 22.671], [3.097, 0.236, 18.927], [3.338, 5.285, 21.204], [5.089, 7.948, 22.303], [2.853, 9.027, 16.178], [8.715, 8.877, 14.731], [4.417, 2.769, 18.636], [8.635, 6.15, 14.37], [10.343, 0.036, 21.204], [6.493, 10.024, 15.437], [4.513, 7.296, 15.319], [10.337, 3.851, 22.728], [5.088, 9.416, 20.915], [1.389, 9.634, 18.109], [4.928, 0.837, 18.503], [5.084, 4.554, 18.666], [9.483, 7.24, 15.797], [4.782, 5.26, 14.93], [9.964, 5.281, 16.58], [10.34, 6.661, 22.671], [3.34, 1.411, 22.677], [1.59, 4.164, 20.913], [7.258, 9.385, 17.148], [4.173, 7.606, 17.242], [8.591, 9.419, 20.911], [1.591, 1.438, 20.723], [8.592, 6.69, 20.717], [8.589, 2.698, 22.298], [10.34, 9.103, 22.729], [8.789, 1.414, 18.537], [6.836, 3.849, 22.724], [5.086, 1.436, 20.717], [6.84, 1.409, 22.668], [8.895, 4.531, 18.119], [1.468, 6.47, 18.383], [5.089, 6.687, 20.719], [10.09, 2.94, 18.525], [5.087, 2.699, 22.298], [8.588, 4.168, 20.91], [8.595, 1.44, 20.715], [10.339, 5.284, 21.203], [1.592, 6.686, 20.719], [6.839, 0.033, 21.202], [-0.091, 0.104, 19.054], [3.339, 3.852, 22.73], [1.092, 0.232, 16.46], [6.838, 5.285, 21.202], [3.339, 0.034, 21.208], [6.503, 4.247, 14.81], [7.722, 2.908, 17.569], [7.981, 7.582, 17.108], [3.207, 5.274, 19.062], [5.295, 9.155, 17.744], [1.592, 9.413, 20.911], [8.59, 7.951, 22.299], [6.904, 0.287, 18.943], [3.339, 6.66, 22.674], [10.34, 1.41, 22.674], [5.087, 4.166, 20.908], [2.344, 6.251, 16.539], [6.84, 9.101, 22.728], [6.986, 5.047, 19.061], [6.694, 3.641, 11.819], [0.618, 7.024, 14.454], [8.874, 3.533, 13.452], [4.822, 1.483, 16.57], [8.031, 2.051, 12.204], [2.724, 8.049, 18.612], [7.126, 1.976, 15.533], [2.944, 5.57, 13.939], [2.914, 2.31, 13.179], [0.346, 7.978, 17.513], [5.675, 6.224, 13.241], [1.855, 2.771, 18.846], [2.699, 9.516, 12.076], [1.464, 4.568, 15.52], [8.563, 0.371, 16.901], [2.516, 5.003, 12.028], [3.849, 8.198, 13.03], [10.014, 6.492, 12.928], [2.433, 3.061, 16.647]]}, "run_times": ["melt and quench of 2 cells with the learned potential PET-MAD, 64 runs (160 atoms): 2,763 to 6,867 s each on 4 vCPUs (AMD EPYC).", "r²SCAN relaxation, 128 runs (160 atoms): 96 to 1,149 s each on 16 vCPUs (AMD EPYC, Intel Xeon).", "HSE06 single point, 4 runs (160 atoms): 396 to 776 s each on 16 vCPUs (AMD EPYC, Intel Xeon)."]}